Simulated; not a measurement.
{"formula": "ScSeBr", "space_group": "Pmmn", "property": "effective masses", "method": {"name": "r²SCAN+rVV10 without spin–orbit coupling or phonons, as the bare bands' conductivity masses, averaged over each edge's carriers at 300 K", "program": "The DFT code and BoltzTraP2 26.3.1", "known_error": "In our tests against HSE06 with spin–orbit coupling, r²SCAN's mean masses were 8% off for the electrons of 12 semiconductors and 13% off for the holes of nine, which were mostly too light."}, "notes": ["The layers lie in the ab plane.", "A carrier's mass is the harmonic mean over directions.", "The distance to the next band is the least at one k-point, among the states within 0.1 eV of the edge.", "Coordinates of k are in the reciprocal axes of the conventional cell.", "The remaining notes are on the crystal's structure and ground state.", "The gap in r²SCAN+rVV10 is typically 20 to 30% too narrow, by our tests."], "structure": {"origin_choice": 2, "cell": {"a": 3.82, "b": 5.36, "c": 7.816}, "sites": [["Sc", "2a", 0.25, 0.25, 0.1339], ["Se", "2b", 0.25, 0.75, 0.1093], ["Br", "2b", 0.25, 0.75, 0.6301]], "relaxed_in": "r²SCAN+rVV10", "starting_structure": "a calculated one, made by putting other elements into a structure from the Materials Project or the Crystallography Open Database and relaxing it with the learned potential PET-OMat"}, "values": {"electron_mass_mₑ": 1.4, "electron_masses_by_direction_mₑ": {"along a": 1.0, "along b": 1.3, "along c": 2.2}, "electron_mass_within_layers_mₑ": 1.2, "electron_density_of_states_mass_mₑ": 2.9, "effective_density_of_conduction_states_at_300_K_per_cm3": 1.2e+20, "conduction_bottom_at": "zone-boundary point k = (0.5, 0, 0)", "distance_to_the_next_conduction_band_eV": 0.0, "hole_mass_mₑ": 0.59, "hole_masses_by_direction_mₑ": {"along a": 0.29, "along b": 0.61, "along c": 33}, "hole_mass_within_layers_mₑ": 0.4, "hole_density_of_states_mass_mₑ": 1.2, "effective_density_of_valence_states_at_300_K_per_cm3": 3.4e+19, "valence_top_at": "Γ", "distance_to_the_next_valence_band_eV": 0.18}, "ground_state": {"method": "r²SCAN+rVV10", "program": "dft", "energy_above_hull_meV_per_atom": 2, "magnetic_order": "none"}, "notes_on_the_results": {"notes": ["Two bands meet at the conduction bottom, to within 5 meV."]}, "run_times": {"this_property": ["r²SCAN+rVV10 single point with band energies, 2 runs (6 atoms, 60 k-points): 5 s (bands at 1 k-point) and 9 s (bands at 69 k-points) on 4 vCPUs (AMD EPYC).", "r²SCAN+rVV10 single point with band energies, 5 runs (6 atoms, 60 k-points): from 5 s (bands at 320 k-points) to 11 s (bands at 268 k-points) on 16 vCPUs, summing to 35 s.", "BoltzTraP2, band interpolation and Boltzmann transport (6 atoms, 5 bands, 801 irreducible k-points): 27 s on 4 vCPUs (Intel Xeon).", "Together these used 12 vCPU-minutes."]}}